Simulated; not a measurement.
{"subject": "Diffusion of one Ag adatom on bare C54-TiSi₂(001)", "series": ["Adatoms on bare C54-TiSi₂(001), in which the adatom changes", "Ag adatoms on bare faces of compounds and semiconductors, in which the substrate changes"], "substrate": "The cell has Ti₃₂Si₆₄ and one adatom, in 12.55 × 12.62 Å at 98°, and is 22.0 Å high. The slab was cut from the bulk crystal, with 4 atomic layers. The lowest 2 are held at the bulk's places. Its lattice constants are r²SCAN+rVV10's. This four-layer slab takes a slight (2×1) distortion, which is calculated and not a measured one. This clean face is only metastable. The clean slab was relaxed in each semilocal method, also from one random shake, which found nothing lower by over 0.02 eV.", "method": {"r²SCAN+rVV10": "Plane-wave PAW in the DFT code, with a cutoff of 450 eV (the middle of a smooth one), 3 × 3 k-points centred on Γ, Gaussian smearing of 0.15 eV extrapolated to zero, and a dipole correction. Sites and saddles were run without spin, unless a test of each found a lower magnetic state. Each site and saddle is converged to 0.03 eV/Å on DFT's own forces, and each saddle's DFT curvature along its path is negative or nearly zero, unless a doubt says otherwise. Forces had an SCF tolerance of 1e-6 eV an atom, which is looser than the default. Each energy had the default, and the program's search for lower electronic states.", "rev-vdW-DF2": "Converged in the same way in the same cell, with a cutoff of 420 eV. Its points began at r²SCAN+rVV10's, and it had no search of its own for other sites or paths.", "RPBE": "Converged in the same way in the same cell, with a cutoff of 420 eV. Its points began at r²SCAN+rVV10's, and it had no search of its own for other sites or paths.", "search": "The learned potential PET-MAD-S v1.6.0, corrected to this case's 69 r²SCAN+rVV10 points, proposed the structures. From 14 unlike places it found 6 sites and traced 24 paths between sites. Exchange with the surface's atoms isn't covered. Every energy here is DFT's, but which sites a saddle joins, and the stability of each point in other directions, rest on that corrected potential.", "left_out": "The energies have no zero-point or thermal part, and no spin–orbit coupling. The cell is neutral, and the surface has no defects but those named."}, "known_errors": ["Against 87 measured barriers on flat faces, mostly of metals, r²SCAN+rVV10's median error is 26% (0.08 eV), more often too high than too low, which misses our mark of 20%. Between cases that share an adatom or a substrate and differ by over 0.1 eV, it has the right order in 169 of 186 pairs, with a mean error of 47% of the mean difference. The measurements have errors too, and those of different laboratories sometimes differ severalfold. Only 9 of them aren't on metals (Ge(001), Si(001), TiO2(110), graphene), and there the median error is 31% (0.09 eV), or 26% in PBEsol.", "Against 26 measured adsorption energies of metal atoms, nearly all on metals, r²SCAN+rVV10's median error is 26% (0.53 eV; always guessing the measured median gives 15%), and it binds too strongly in 21. That misses our mark of 10%.", "A harder search from other starts, begun on another potential, was made for 19 random cases of this sort (4 slower ones, on the less symmetric faces above all, had not ended, and may do worse). It changed 1 of 18 barriers by over 0.03 eV (+0.12 eV), and 3 more had a value in only one of the searches. Rearranged structures are only met by chance, and it met one over 0.1 eV below the usual search's lowest in 4 of those cases. In one its lowest site was 0.1 eV (3%) lower.", "Thicker or wider slabs of this sort weren't tried with an adatom."], "meanings": "An adsorption energy is from the clean slab and the free atom, and is negative where the atom binds. A barrier for hopping is the highest saddle on the lowest route that was found from the adatom's lowest site to a copy of it, less that site's energy. A structure counts as rearranged, and not as a site, if an atom of the slab has left its place, or if the adatom lies over 2 Å below where it would touch the slab from above (by covalent radii).", "doubts": ["Some of these results are doubtful; see the notes after them."], "energies_eV": {"barrier for hopping, in the easiest direction": {"r²SCAN+rVV10": 0.478, "rev-vdW-DF2": 0.26, "RPBE": 0.206}, "barrier for hopping, in any other direction": {"r²SCAN+rVV10": 0.656, "rev-vdW-DF2": 0.335, "RPBE": 0.206}, "adsorption energy": {"r²SCAN+rVV10": -2.661, "rev-vdW-DF2": -2.217, "RPBE": -1.51}, "adsorption energy in the rearranged structure": {"r²SCAN+rVV10": -3.109}}, "agreement_between_methods": ["The barrier for hopping spans 0.272 eV among these 3 methods, or 86% of their mean size.", "The adsorption energy spans 1.151 eV among these 3 methods, or 54% of their mean size.", "They agree on the sign of each energy that more than one of them gives."], "routes_in_r²SCAN+rVV10": {"barrier for hopping, in the easiest direction": "On the corrected potential the route has 5 moves, of 2.2, 0.1, 2.2, 0.2 and 0.2 Å, and advances by (-3.6, 3.1) Å. A move of under 0.3 Å is the surface's own rearrangement, such as a dimer's flip.", "barrier for hopping, in any other direction": "On the corrected potential the route has 4 moves, of 0.2, 0.2, 4.0 and 4.0 Å, and advances by (-5.4, -6.2) Å. A move of under 0.3 Å is the surface's own rearrangement, such as a dimer's flip."}, "sites_and_saddles_in_r²SCAN+rVV10": {"lowest site": {"nearest_neighbours_A": "1 Si at 2.40, 1 Si at 2.41, 1 Ti at 2.87, 1 Si at 3.12, 1 Ti at 3.14", "height_over_the_clean_slab's_outermost_atom_A": 1.73, "most_displaced_atom_of_the_slab": "Si, by 1.24 Å, with its neighbours 1 Si at 2.26, 1 Ag at 2.41, 1 Si at 2.43, 1 Ti at 2.60, 1 Ti at 2.70, 1 Ti at 2.90 Å", "adatom's_Bader_charge_e": -0.32, "adatom's_Hirshfeld_moment_muB": 0.0, "change_in_the_work_function_eV": 0.06, "atoms_around_the_adatom_A": "Ag 0.00 0.00 0.00; Si -1.80 0.38 -1.55; Si 1.76 -1.40 -0.88; Ti 0.26 2.18 -1.84; Si 2.29 0.70 -1.99; Ti -0.52 -2.51 -1.80; Si -3.17 -1.72 -1.79; Si -2.50 2.68 -1.82; Si -0.90 -1.14 -3.85; Si 0.86 0.89 -3.95"}, "saddle of the hop in the easiest direction": {"energy_over_the_lowest_site_eV": 0.478, "nearest_neighbours_A": "1 Si at 2.44, 1 Ti at 2.73", "height_over_the_clean_slab's_outermost_atom_A": 2.07, "most_displaced_atom_of_the_slab": "Si, by 1.14 Å, with its neighbours 2 Si at 2.39, 1 Si at 2.43, 1 Ti at 2.51, 1 Ti at 2.59, 1 Si at 2.72, 1 Ti at 2.81 Å", "adatom's_Bader_charge_e": -0.3, "adatom's_Hirshfeld_moment_muB": 0.0, "change_in_the_work_function_eV": 0.0, "adatom's_rough_share_of_the_motion_along_the_path": 0.93, "atoms_around_the_adatom_A": "Ag 0.00 0.00 0.00; Si -0.83 -0.90 -2.11; Ti 1.07 1.28 -2.16; Si -1.68 1.66 -2.11; Si 2.28 -2.15 -1.36; Si 3.11 -0.16 -2.41; Ti 0.20 -3.44 -2.16; Ti -3.51 -0.29 -2.21"}, "saddle of the hop in another direction": {"energy_over_the_lowest_site_eV": 0.656, "nearest_neighbours_A": "1 Si at 2.44, 1 Ti at 2.62", "height_over_the_clean_slab's_outermost_atom_A": 1.93, "most_displaced_atom_of_the_slab": "Si, by 0.55 Å", "adatom's_Bader_charge_e": -0.28, "adatom's_Hirshfeld_moment_muB": 0.0, "change_in_the_work_function_eV": 0.03, "adatom's_rough_share_of_the_motion_along_the_path": 0.88, "atoms_around_the_adatom_A": "Ag 0.00 0.00 0.00; Si 0.49 -1.71 -1.67; Ti -0.67 1.49 -2.05; Si 1.97 0.70 -1.87; Si -2.59 -0.41 -1.78; Ti 3.04 -1.73 -2.04; Si -0.18 0.10 -4.11; Ti -1.61 -3.20 -2.02"}, "other site 1": {"energy_over_the_lowest_site_eV": 0.08, "nearest_neighbours_A": "2 Si at 2.38, 1 Ti at 2.96, 1 Ti at 3.03", "height_over_the_clean_slab's_outermost_atom_A": 1.72, "most_displaced_atom_of_the_slab": "Si, by 1.32 Å, with its neighbours 1 Si at 2.26, 1 Ag at 2.38, 1 Si at 2.42, 1 Ti at 2.56, 1 Ti at 2.73, 1 Ti at 2.99 Å", "adatom's_Bader_charge_e": -0.29, "adatom's_Hirshfeld_moment_muB": 0.0, "change_in_the_work_function_eV": 0.15, "atoms_around_the_adatom_A": "Ag 0.00 0.00 0.00; Si 1.87 -1.22 -0.82; Si -1.92 1.06 -0.92; Ti 0.28 2.31 -1.82; Ti -0.38 -2.39 -1.81; Si 2.32 0.84 -2.00; Si -2.47 -1.00 -2.05; Si 0.77 0.99 -3.91; Si -0.85 -1.07 -3.91"}, "other site 2": {"energy_over_the_lowest_site_eV": 0.305, "nearest_neighbours_A": "1 Si at 2.52, 1 Si at 2.54, 1 Ti at 2.97, 1 Ti at 3.24", "height_over_the_clean_slab's_outermost_atom_A": 1.95, "most_displaced_atom_of_the_slab": "Si, by 1.08 Å, with its neighbours 1 Si at 2.38, 1 Si at 2.39, 1 Si at 2.45, 1 Ti at 2.50, 1 Ti at 2.59, 1 Si at 2.73, 1 Ti at 2.77 Å", "adatom's_Bader_charge_e": -0.35, "adatom's_Hirshfeld_moment_muB": 0.0, "change_in_the_work_function_eV": 0.02, "atoms_around_the_adatom_A": "Ag 0.00 0.00 0.00; Si 0.43 -1.47 -2.00; Si -0.70 1.36 -2.03; Ti 2.05 0.73 -2.02; Ti -2.37 -0.76 -2.07; Si -1.44 -3.18 -2.02; Si 1.42 3.18 -2.06; Ti -0.06 -0.03 -4.08; Si -3.14 1.93 -1.93"}, "rearranged structure": {"energy_over_the_lowest_site_eV": -0.448, "nearest_neighbours_A": "1 Si at 2.47, 1 Si at 2.57, 1 Si at 2.60, 1 Ti at 2.82, 1 Ti at 2.96, 1 Ti at 3.02, 1 Ti at 3.11", "height_over_the_clean_slab's_outermost_atom_A": 0.55, "most_displaced_atom_of_the_slab": "Si, by 2.02 Å, with its neighbours 1 Si at 2.30, 1 Si at 2.37, 1 Ag at 2.47, 1 Ti at 2.51, 1 Ti at 2.65, 1 Ti at 2.71 Å", "adatom's_Bader_charge_e": -0.4, "adatom's_Hirshfeld_moment_muB": 0.01, "cell's_moment_muB": 1.25, "change_in_the_work_function_eV": 0.23, "atoms_around_the_adatom_A": "Ag 0.00 0.00 0.00; Si 2.34 -0.39 -0.69; Si -1.51 -1.99 -0.58; Si -0.86 2.38 -0.59; Ti -2.73 0.34 -0.64; Ti -0.06 1.16 -2.72; Ti 2.06 2.10 -0.67; Ti 1.24 -2.79 -0.59; Si 0.79 -1.40 -2.72; Si -1.82 -0.89 -2.72; Si 2.67 0.70 -2.77; Si 3.71 -1.75 0.57"}}, "clean_surface": {"work_function_eV": {"r²SCAN+rVV10": 3.84, "rev-vdW-DF2": 4.03, "RPBE": 3.66}, "top_layer's_d_band_centre_from_the_Fermi_level_eV": {"r²SCAN+rVV10": {"Ti": 1.0}}}, "free_atom": {"moment_muB": {"r²SCAN+rVV10": 1.0, "rev-vdW-DF2": 1.0, "RPBE": 1.0}}, "notes_on_the_results": {"doubts": ["In r²SCAN+rVV10 another search's lowest site relaxed into a rearranged structure, 0.56 eV under its own. So its barriers are those of a metastable adatom.", "In rev-vdW-DF2 another search's lowest site relaxed into a rearranged structure, 0.55 eV under its own. So its barriers are those of a metastable adatom.", "In RPBE another search's lowest site relaxed into a rearranged structure, 0.51 eV under its own. So its barriers are those of a metastable adatom.", "The search met a structure in which the atom has gone beneath the surface, or displaced or reacted with its atoms, and which is 0.45 eV lower in r²SCAN+rVV10. So any barriers are those of a metastable adatom, and the barrier to that structure, which wasn't calculated, may be lower.", "In r²SCAN+rVV10 a path between sites that is lower than the hop leads down into a rearranged structure, on the corrected potential. It wasn't counted as a hop, so the atom may well sink or react before it hops, and no rates are given."]}, "run_times": ["r²SCAN+rVV10 relaxation of a clean slab (96 atoms): 609 s on 16 vCPUs (AMD EPYC).", "search for sites and paths on the learned potential PET-MAD-S v1.6.0 (97 atoms): 1,632 s on 8 vCPUs (Intel Xeon).", "r²SCAN+rVV10 single points that steer the search in the DFT code, 11 runs (97 atoms): 12 to 27 s each on one H100.", "search for sites and paths on the learned potential PET-MAD-S v1.6.0, corrected to the DFT points so far, 2 runs (97 atoms): 624 to 942 s each on 16 vCPUs (Intel Xeon).", "r²SCAN+rVV10 points that settle a minimum, and its search for lower states, in the DFT code, 5 runs (97 atoms): 56 to 108 s each on one H100.", "r²SCAN+rVV10 points that settle a saddle, and its search for lower states, in the DFT code, 5 runs (97 atoms): 50 to 112 s each on one H100.", "search for sites and paths on the learned potential PET-MAD-S v1.6.0, corrected to the DFT points so far, 2 runs (97 atoms): 556 to 568 s each on 8 vCPUs (AMD EPYC, Intel Xeon).", "r²SCAN+rVV10 single point of a clean slab, with the search for lower states, in the DFT code (96 atoms): 622 s on 16 vCPUs (AMD EPYC).", "r²SCAN+rVV10 states of a free atom in the DFT code (1 atoms): 28 s on 8 vCPUs (AMD EPYC).", "r²SCAN+rVV10 single points for the adatom's vibrations in the DFT code, 3 runs (97 atoms): 22 to 23 s each on one H100.", "rev-vdW-DF2 relaxation of a clean slab, 2 runs (96 atoms): 63 to 347 s each on 16 vCPUs (AMD EPYC).", "rev-vdW-DF2 single point of a clean slab, with the search for lower states, in the DFT code (96 atoms): 359 s on 16 vCPUs (AMD EPYC).", "rev-vdW-DF2 states of a free atom in the DFT code (1 atoms): 23 s on 8 vCPUs (AMD EPYC).", "rev-vdW-DF2 points that settle a minimum, and its search for lower states, in the DFT code, 3 runs (97 atoms): 50 to 83 s each on one H100.", "rev-vdW-DF2 points that settle a saddle, and its search for lower states, in the DFT code, 4 runs (97 atoms): 35 to 60 s each on one H100.", "RPBE relaxation of a clean slab, 2 runs (96 atoms): 68 to 355 s each on 16 vCPUs (AMD EPYC).", "RPBE single point of a clean slab, with the search for lower states, in the DFT code (96 atoms): 402 s on 16 vCPUs (AMD EPYC).", "RPBE states of a free atom in the DFT code (1 atoms): 10 s on 8 vCPUs (AMD EPYC).", "RPBE points that settle a minimum, and its search for lower states, in the DFT code, 3 runs (97 atoms): 38 to 69 s each on one H100.", "RPBE points that settle a saddle, and its search for lower states, in the DFT code, 4 runs (97 atoms): 46 to 76 s each on one H100."]}